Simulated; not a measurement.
{"formula": "MoO3", "space_group": "Pnma", "property": "Seebeck coefficient against doping and temperature", "of": {"carriers": "holes"}, "method": {"name": "Boltzmann equation at a constant relaxation time, on HSE06's bands with spin–orbit coupling, as our own script fitted them to its levels and r²SCAN's", "program": "The DFT code and BoltzTraP2 26.3.1", "known_error": "In our only tests with gaps over 1 eV in r²SCAN, on three oxides and TiCoSb, whose gaps reach 2.2 eV, it fell short of all 14 measured coefficients, typically by a third."}, "notes": ["BoltzTraP2 interpolated the bands from 469 k-points that symmetry leaves distinct, and misses further points near the edges by about 1 meV.", "Each mass is that of one parabolic band with as many holes and the same conductivity or Seebeck coefficient.", "The values without an axis are for grains of all orientations side by side.", "While one sign of carrier conducts, the coefficient depends on how the relaxation time changes with energy, and not on its length. The second set of values has scattering in proportion to the density of states, which in doped crystals missed measurements by more, nearly always falling short, and sometimes had the wrong sign.", "Doping only moves the Fermi level in the static crystal's bands, which is crude at 10²¹ per cm³. Phonon drag and polarons are left out, and whether the crystal can be so doped or so heated isn't calculated.", "The remaining notes are on the crystal's structure and ground state.", "A crystal with this formula and space group has been made, but this one began from another, predicted structure, and needn't have the same arrangement of atoms.", "The gap in r²SCAN is typically 20 to 30% too narrow, by our tests."], "caution": "Some of these results are doubtful; see the notes after them.", "structure": {"cell": {"a": 7.186, "b": 5.565, "c": 5.523}, "sites": [["Mo", "4c", 0.2592, 0.25, 0.167], ["O", "4c", 0.4968, 0.25, 0.3115], ["O", "8d", 0.2151, 0.5078, 0.4743]], "relaxed_in": "r²SCAN", "starting_structure": "a guess, made by putting other elements into another crystal's structure, and relaxing or resizing it with learned potentials"}, "values": {"net_doping_per_cm3": [1e+18, 1e+19, 1e+20, 1e+21], "seebeck_coefficient_microvolt_per_K": {"300 K": [724, 527, 336, 164], "600 K": [815, 617, 419, 224], "900 K": [855, 657, 458, 261]}, "seebeck_coefficient_with_scattering_by_density_of_states_microvolt_per_K": {"300 K": [592, 395, 213, 121], "600 K": [750, 552, 358, 188], "900 K": [812, 614, 417, 228]}, "seebeck_coefficient_by_axis_microvolt_per_K": {"a": {"300 K": [736, 538, 347, 176], "600 K": [824, 626, 428, 231], "900 K": [855, 657, 458, 259]}, "b": {"300 K": [709, 512, 322, 155], "600 K": [807, 609, 412, 219], "900 K": [853, 655, 457, 261]}, "c": {"300 K": [733, 536, 344, 164], "600 K": [816, 618, 420, 224], "900 K": [856, 658, 460, 262]}}, "conductivity_over_relaxation_time_1e18_per_ohm_m_s": {"300 K": [0.011, 0.11, 1.1, 11], "600 K": [0.011, 0.11, 1.1, 11], "900 K": [0.011, 0.11, 1.1, 11]}, "conductivity_over_relaxation_time_by_axis_1e18_per_ohm_m_s": {"a": {"300 K": [0.0082, 0.082, 0.82, 8.5], "600 K": [0.009, 0.09, 0.9, 9.3], "900 K": [0.0091, 0.091, 0.91, 9.2]}, "b": {"300 K": [0.014, 0.14, 1.3, 13], "600 K": [0.012, 0.12, 1.2, 12], "900 K": [0.012, 0.12, 1.2, 12]}, "c": {"300 K": [0.012, 0.12, 1.2, 13], "600 K": [0.012, 0.12, 1.2, 13], "900 K": [0.012, 0.12, 1.2, 12]}}, "fermi_level_below_the_valence_band_top_eV": {"300 K": [-0.13, -0.07, -0.01, 0.07], "600 K": [-0.34, -0.22, -0.1, 0.03], "900 K": [-0.57, -0.39, -0.21, -0.02]}, "conductivity_mass_in_electron_masses": {"300 K": [2.5, 2.5, 2.5, 2.5], "600 K": [2.5, 2.5, 2.5, 2.5], "900 K": [2.5, 2.5, 2.5, 2.5]}, "seebeck_mass_in_electron_masses": {"300 K": [6.0, 6.0, 6.3, 6.9], "600 K": [6.0, 6.0, 6.0, 5.9], "900 K": [5.5, 5.5, 5.5, 5.3]}, "highest_power_factor_over_relaxation_time_1e10_W_per_m_K2_s": {"300 K": 30, "600 K": 57, "900 K": 76}, "doping_at_that_power_factor_per_cm3": {"300 K": 1e+21, "600 K": 1e+21, "900 K": 1e+21}, "seebeck_coefficient_at_that_power_factor_microvolt_per_K": {"300 K": 164, "600 K": 224, "900 K": 261}, "gap_of_these_bands_eV": 2.96}, "ground_state": {"method": "r²SCAN", "program": "dft", "energy_above_hull_meV_per_atom": 0, "magnetic_order": "none"}, "notes_on_the_results": {"notes": ["The bands are r²SCAN's, corrected by a fit to HSE06's own levels at 38 k-points. Near the edges the fit misses a point that is left out of it by about 1 meV, on average.", "The bands have a gap of 2.96 eV, against a gap of 2.07 eV in r²SCAN with spin–orbit coupling.", "Within 0.3 eV of their top, the valence bands have maxima at Γ (one valley), at the zone-boundary point k = (0, 0.5, 0.5) (one valley, 0.06 eV lower), at Γ (one valley, 0.21 eV lower) and at a point near k = (0.33, 0, 0) (2 valleys, 0.25 eV lower). Here k is in the reciprocal axes of the conventional cell. Valleys with a barrier of under 15 meV between them count as one.", "The highest power factor is sought among the dopings of 10¹⁷ to 10²¹ per cm³ that give the coefficient the carriers' own sign, and leave the Fermi level within 0.5 eV of the gap. At 300, 600 and 900 K it is still rising at one of those limits."]}, "run_times": {"this_property": ["r²SCAN+SOC single point with band energies, 7 runs (16 atoms, 48 k-points): from 10 s (bands at 45 k-points) to 49 s (bands at 106 k-points) on 16 vCPUs, summing to 3.2 min.", "Gaussian-process model of a hybrid's correction to the bands, 3 runs: 3 to 4 s each on 4 vCPUs (AMD EPYC), summing to 10 s.", "HSE06+SOC single point with band energies, 2 runs (16 atoms, 3×3×3 k-mesh, light settings): 56 s (bands at 12 k-points) and 57 s (bands at 18 k-points) on 16 vCPUs (AMD EPYC).", "BoltzTraP2, band interpolation and Boltzmann transport (16 atoms, 14 bands, 469 irreducible k-points): 9 s on 4 vCPUs (AMD EPYC).", "BoltzTraP2, band interpolation and search for valleys (16 atoms, 14 bands, 469 irreducible k-points): 5 s on 4 vCPUs (AMD EPYC).", "Together these used 83 vCPU-minutes."]}}